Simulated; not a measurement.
{"formula": "TlPd2F5", "space_group": "Imma", "property": "magnetic ground state among collinear orders", "method": {"name": "r²SCAN", "program": "dft", "known_error": "On insulators without a U in our tests, it told rightly whether a magnet has a net moment or is an antiferromagnet in 124 of 135, missed measured ordered moments by 0.4 μB on average, and gave an order to 9 of 22 that really have none. Its competing phases and elements may have used any of our builds. Put on one zero, their energies agreed within 0.13 meV per atom in nine of ten, but about one magnetic run in fifty ended in another state."}, "notes": ["The moments are spins alone, and a site's is that within a sphere whose radius is about 0.4 of its atom's shortest bond.", "A label such as Pd1 counts that element's sites, in the structure's order.", "The values with spin–orbit coupling rest on a further run, with no atom moved and the spins started along c. All the others leave it out."], "caution": "Some of these results are doubtful; see the notes after them.", "values": {"magnetic_order": "antiferromagnetic", "kind_of_order_is_decided_in_this_method": true, "net_moment_μB_per_formula_unit": 0.0, "site_moments_μB": {"Pd1": [1.35, -1.35], "F2": [0.07, -0.07]}, "with_spin_orbit": {"sizes_of_spin_moments_μB": {"Pd": {"from": 0.0, "to": 1.35}}}, "without_it_on_the_same_k_points": {"sizes_of_spin_moments_μB": {"Pd": {"from": 0.0, "to": 1.35}}}, "list_of_orders": [{"order": "the ground state's order (spins opposed in all of the Pd1–Pd1 pairs at 3.85 Å and all at 6.19 Å)", "energy_meV_per_magnetic_atom": -13.5}, {"order": "spins opposed in all of the Pd1–Pd1 pairs at 3.85 Å and half at 6.19 Å", "energy_meV_per_magnetic_atom": -12.2}, {"order": "spins opposed in all of the Pd1–Pd1 pairs at 3.85 Å and none at 6.19 Å", "energy_meV_per_magnetic_atom": -7.6}, {"order": "spins opposed in half of the Pd1–Pd1 pairs at 3.85 Å and half at 6.19 Å", "energy_meV_per_magnetic_atom": -5.1}, {"order": "parallel spins", "energy_meV_per_magnetic_atom": 0}]}, "structure": {"cell": {"a": 6.254, "b": 7.756, "c": 10.651}, "sites": [["Tl", "4e", 0, 0.25, 0.6026], ["Pd", "4a", 0, 0, 0], ["Pd", "4c", 0.25, 0.25, 0.25], ["F", "4e", 0, 0.25, 0.9114], ["F", "16j", 0.2323, 0.0708, 0.3809]], "relaxed_in": "r²SCAN", "starting_structure": "a calculated one, made by putting other elements into a structure from the Materials Project or the Crystallography Open Database and relaxing it with the learned potential PET-OMat"}, "ground_state": {"method": "r²SCAN", "program": "dft", "energy_above_hull_meV_per_atom": 11}, "notes_on_the_results": {"notes": ["By their coarse meshes of k-points, the list's energies can be several meV off.", "Spins are opposed in all of the Pd1–Pd1 pairs at 3.88 Å. The spins form alternating (011) layers, 3.1 Å apart.", "This is the lowest state found from eight collinear starts. The list's distances and energies, per magnetic atom, are from rougher runs with fewer k-points, on the structure relaxed from parallel spins. With the two compared states relaxed and with the full k-points, this state lies 16.4 meV per magnetic atom below parallel spins. The list leaves out further states, from +1.2 up. The atoms that count as magnetic here are half of the Pd.", "Without a U, the gap in r²SCAN of a compound with moments on an open d shell can be several times too narrow."]}}